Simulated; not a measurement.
{"series": "WBr5* + H* → WBr4* + HBr* on tetragonal WSi₂(112)", "what_changes": "the layer that covers the face", "about": "These values are gathered from the members' own records, and the series may have further members that aren't given here. A pair of members is compared in the methods that have both. The methods disagree on it if two put it in opposite orders, each by more than any stated margin, and it's otherwise too close to tell if one is within that margin. Signs are counted likewise. A percentage is null where the mean size is within the margin. Agreement between methods doesn't show that they're right.", "quantities": [{"quantity": "the top above the reactants, in eV", "methods_and_checks": ["Plane-wave PAW DFT. rev-vdW-DF2 made the structures and vibrations, from starts that learned potentials proposed, and r²SCAN+rVV10, optB88-vdW and RPBE are single points on those structures. optB88-vdW is close kin to rev-vdW-DF2, so their agreement shows little. RPBE has no dispersion, so it binds large fragments too weakly, to the slab and to each other. A star marks what is adsorbed. Energies are electronic, with no zero-point energy unless they say so. PET-MAD ran with D3 dispersion. A covered cell keeps its whole layer, and no barrier to getting through that is counted. Against 15 barriers of small molecules on Ru, Rh, Ir and NiAl, derived from measurements (three are those of functionals that match molecular beams, one of them RPBE), the mean absolute error was 0.41 eV (46% of the mean size) in rev-vdW-DF2, 0.50 (55%) in r²SCAN+rVV10, 0.35 (39%) in optB88-vdW and 0.16 (18%) in RPBE. On average rev-vdW-DF2 put the 7 from the gas 0.56 eV (77%) too low, the 5 splittings on the surface 0.29 eV (31%) too low and the 3 recombinations 0.28 eV (22%) too high. In rev-vdW-DF2, 29 differences between them of over 0.2 eV (0.87 on average) were 58% off, and 86% had the right sign. So rev-vdW-DF2 missed our pass mark (0.2 eV and 25%, with differences under 50% off and 85% right in sign). RPBE met it. Trends between faces are barely tested. No measured case had a halogen, a precursor or a large ligand, or was on Mo or a silicide. That check is of clean faces. Among spectators only two values were checked, water's binding among O on Ru and CO's barrier to burning among O on Rh (with 0.44 of a layer, against the measured 0.5), and the mean absolute error was 0.18 eV (20% of the mean size) in rev-vdW-DF2, 0.33 (37%) in r²SCAN+rVV10, 0.18 (21%) in optB88-vdW and 0.27 (30%) in RPBE. These are too few for a pass."], "members": [{"member": "none", "r²SCAN+rVV10": 2.26, "optB88-vdW": 1.93, "RPBE": 2.02}, {"member": "H*, 9 in the cell, or 7.2 a nm²", "note": "Its own record lists doubts. ", "rev-vdW-DF2": 2.15, "r²SCAN+rVV10": 2.2, "optB88-vdW": 2.09, "RPBE": 2.1}]}]}